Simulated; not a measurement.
{"formula": "Zr3TiO8", "space_group": "I-42m", "property": "point defect", "of": {"defect": "N on O's site", "site": ["O", "8i", 0.2222, 0.2222, 0.4085]}, "method": {"name": "r²SCAN supercell at one k-point, searched from several starting structures in PBEsol, relaxed in VASP, given its energies by single points in our DFT code, corrected for its size, and set against HSE06's band edges", "program": "VASP 6.6.1 for the supercells' structures, with our DFT code for their energies, our DFT code for the band edges and the permittivity, and pydefect 0.10.1 for the correction", "known_error": "Twenty-four acceptors' levels were 0.26 eV from measured ones on average, and mostly too deep; formation energies were 0.5 eV off for Schottky and Frenkel pairs, nearly all in halides, and a like calculation of neutral oxygen vacancies was 0.8 eV off. All those tests but the oxygen vacancies' had VASP's energies for the supercells, and not our DFT code's. The cells weren't relaxed again in our DFT code, which would usually change the energies only slightly. A capture's relaxation and emission peak are more sensitive to that."}, "notes": ["No charge more positive than +3 was calculated, though it may reach one, so a level may be missing, and the formation energy too high. Only the nearest neighbours are listed, so longer bonds may be left out. In such a compound of Ti, HSE06's gap may be too wide as well as too narrow, and the levels' depths err with it. The edges' error also passes into the formation energies of charged states, and of those with a shallow or localised carrier.", "The remaining notes are on the crystal's structure and ground state.", "In a wide-gap oxide of Ti, V, Nb, Ta, Mo or W, the gap in r²SCAN is typically 0 to 15% below the measured edge of absorption, by our tests."], "caution": "Some of these results are doubtful; see the notes after them.", "values": {"host_band_gap_eV": 5.13, "stable_charges": null, "transition_levels": [{"charges": "+3/+2", "above_valence_band_eV": null, "below_conduction_band_eV": null}, {"charges": "+2/+1", "above_valence_band_eV": null, "below_conduction_band_eV": null}, {"charges": "+1/-1", "above_valence_band_eV": null, "below_conduction_band_eV": null}], "formation_energy_with_fermi_level_at_valence_band_top_eV": {"+3": null, "+2": null, "+1": null, "0": 3.02, "-1": 4.56}, "formation_energy_with_fermi_level_in_mid_gap_eV": 2.0, "growth_for_these_energies": {"favours_the_defect": "most", "chemical_potentials_from_elements_at_0_K_eV": {"N": -1.03, "O": -3.56}, "in_equilibrium_with": ["the phases into which the crystal would decompose, in its place", "N₂ gas at 1000 K and 1 bar", "solid ZrO₂ from the Materials Project", "solid TiN from the Materials Project"]}, "unpaired_electrons": {"+3": null, "+2": null, "+1": 0, "-1": 0}, "capture_of_a_carrier": {"charge_before": 0, "captures": "electron", "zero_phonon_line_eV": 3.59, "relaxation_energy_eV": null, "mean_phonon_energy_meV": null, "huang_rhys_factor": null, "classical_barrier_to_nonradiative_capture_eV": null, "emission_peak_if_radiative_eV": null, "emission_width_at_300_K_eV": null}}, "structure": {"cell": {"a": 5.041, "c": 10.462}, "sites": [["Zr", "2a", 0, 0, 0], ["Zr", "4d", 0, 0.5, 0.25], ["Ti", "2b", 0, 0, 0.5], ["O", "8i", 0.2073, 0.2073, 0.1572], ["O", "8i", 0.2222, 0.2222, 0.4085]], "relaxed_in": "r²SCAN", "starting_structure": "a calculated one from the Materials Project"}, "ground_state": {"method": "r²SCAN", "program": "our DFT code", "energy_above_hull_meV_per_atom": 22, "magnetic_order": "none"}, "notes_on_the_results": {"notes": ["Charges from +3 to −1 were calculated, in a supercell of 60 atoms whose images lie 9.5 Å apart. There, at one mean-value k-point, away from Γ, VASP relaxed 16 defect structures with PBEsol, and then, with r²SCAN, the best at each charge that the defect held. A relaxation stops, often at its first step in the second functional, once it is predicted to gain under 4 meV more in the first or 8 meV in the second, and that gain is counted. One that runs out of steps may have up to 50 meV left. The size correction (after Kumagai and Oba) uses a static permittivity of 18 to 49 by axis. Of two sites it is on the one that is lowest at a charge of −1, by 0.13 eV in PBEsol. Its other charges were started only there, and on another site its levels may differ.", "Aligned by the mean electrostatic potential, HSE06's valence-band top lies 0.69 eV below r²SCAN's, and its conduction-band bottom 0.59 eV above r²SCAN's, whose gap is 3.85 eV with the supercell's settings. Unless it is said below, a deep level stays put while those edges move, so its depth changes by that edge's shift.", "The formation energies and levels are from single points in our DFT code with r²SCAN, at the same k-point, on the structures that VASP relaxed: the perfect cell's and the defect's at charges of +3, +2, +1, 0 and −1. The elements' energies are our DFT code's too, as the chemical potentials are. The structures, the spins, the orbitals that decide which states count and the relaxation that follows a capture are VASP's. So are r²SCAN's own gap and band edges above, and the energy by which the perfect crystal traps a carrier, which therefore compares only roughly with the energies here.", "At a charge of −1, it has 1 Ti at 1.85 Å and 3 Zr at 2.16 to 2.31 Å, where O had 1 Ti at 1.85 Å and 3 Zr at 2.20 to 2.44 Å. At a charge of +2, with one unpaired electron and 64% of the atoms' spin on one N, it has 1 O at 1.37 Å and 1 Ti at 1.96 Å, where O had 1 Ti at 1.85 Å and 1 Zr at 2.20 Å (of which 1 Zr is now 2.41 Å away), and lies 0.9 Å off the site, and one O atom has moved 0.7 Å towards the defect's site. At a charge of +3, it has 2 O at 1.43 Å, 1 Ti at 2.00 Å and 1 Zr at 2.29 Å, where O had 1 Ti at 1.85 Å and 1 Zr at 2.20 Å, and lies 1.4 Å off the site.", "At a charge of +1 it or the atoms near it can rearrange, but the best such structure that was found misses being stable by 0.46 eV where it comes nearest: it has 1 O at 1.50 Å and 1 Ti at 1.92 Å, where O had 1 Ti at 1.85 Å and 1 Zr at 2.20 Å (of which 1 Zr is now 3.07 Å away), and lies 1.0 Å off the site.", "These energies put the crystal 22 meV per atom above its competing phases of other formulas, which is within the functional's error, so it is taken as level with them, which narrows the chemical potentials' range or fixes them.", "At a charge of 0 the defect can capture an electron from the conduction-band bottom, which frees 3.59 eV. The energy that the atoms then give to phonons is too sensitive to the small forces that were left on the initial structure, so it isn't given, and nor is what follows from it. Any error in HSE06's gap passes into these energies. This capture is at the level (0/−1), 1.54 eV above the valence-band top and 3.59 eV below the conduction-band bottom. That isn't among the levels above, since the state at a charge of 0 misses being stable by 0.49 eV where it comes nearest. In that state, with one unpaired electron and 64% of the atoms' spin on one N, it has 1 Ti at 1.91 Å and 3 Zr at 2.28 to 2.48 Å, where O had 1 Ti at 1.85 Å and 3 Zr at 2.20 to 2.44 Å. The electron is taken from its band's edge, though by this method it first traps itself in this crystal, by 0.80 eV, which would lower the zero-phonon line by as much.", "The closed shell at a charge of +1 came out unstable beside a stable open one, from whose structure it wasn't started. So a lower form or spin of it may have been missed, and its energy and levels aren't settled.", "These numbers aren't settled, and are only for information. With the Fermi level at the valence-band top, the formation energy came out at 0.96 eV at a charge of +1.", "N₂ and O₂ are taken as no richer than at 1000 K and 1 bar, and all else is at 0 K. With the Fermi level near enough to the valence-band top, or less than 0.56 eV below the conduction-band bottom, its energy is below zero, so it would form until it had pushed the Fermi level back.", "With two or more holes, this defect may have a lower structure than the search found, since the atoms around it can then bond or move in more ways than were tried. So the values that this is likeliest to change aren't given, and the others are for the structures that were found."]}, "run_times": {"this_property": ["Our DFT code, r²SCAN single point, 7 runs: from 4 s (12 atoms, 75 k-points) to 41 s (60 atoms, 1 k-point, spin-polarised) on 4 vCPUs, summing to 3.1 min.", "Our DFT code, HSE06 single point with band energies (12 atoms, 75 k-points, bands at 6 k-points): 58 s on 16 vCPUs (AMD EPYC).", "Our DFT code, r²SCAN single point with band energies (12 atoms, 147 k-points, bands at 4 k-points): 7 s on 4 vCPUs (AMD EPYC).", "Our DFT code, r²SCAN DFPT Γ-point phonons, permittivity and Born charges with their ground state (12 atoms, 75 k-points, further k-points of its own for the field's response): 16 s on 16 vCPUs (Intel Xeon).", "pydefect, finite-size charge corrections, 19 runs: 2 to 3 s each on 4 vCPUs (AMD EPYC), summing to 49 s.", "Its runs, timed or not, include those on the perfect crystal, and any on an element, but not those behind its hull of competing phases."]}}